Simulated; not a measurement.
{"material": "amorphous Al₃₇Sn₃₆Zn₂₇ oxide", "family": "amorphous oxide semiconductors", "design": {"base": "Zn", "second": "Sn", "second_percent": 36, "third": "Al", "third_percent": 37, "fourth": null, "fourth_percent": 0}, "nominal_atomic_percent": {"Al": 14.54, "O": 60.71, "Sn": 14.15, "Zn": 10.61}, "method": "One cell of this glass, which learned potentials quenched from the melt and DFT then relaxed. One cell's values scatter about the glass's. Springs kept the hot anions from pairing. So fast a quench leaves more disorder than a real glass has, and the composition may really crystallise or unmix. VASP then calculated the cells in r²SCAN+rVV10 at one k-point, without spin. A cell counts as relaxed if no force is over 0.15 eV/Å. A learned potential proposes how the ions follow a strain or a field, and directions in which it slides are pinned. That can leave one cell's modulus a fifth too high. The moduli are Voigt's averages, an upper bound. Neighbours are counted within 1.32 times the cation's usual distance to its three nearest anions, and their means are over the cations. The mean bond length averages each kind of bond's median. The formation energy is from the elements' crystals and molecules, whose runs had their own cutoff and k-meshes, with no correction. The electrons' responses are plain r²SCAN's. The spectrum is of independent electrons on a finer mesh, with the empty bands raised by HSE06's shift. Tauc's line is fitted where α is 30,000 to 200,000 per cm, and no gap is given where it ends well below the cells' lowest transitions. The index is at 633 nm, from ε∞ in a finite field, with that spectrum's dispersion.", "check_against_measurements": {"summary": "Against measurements on dense films and bulk glasses of oxides and oxynitrides, this method's mean error, and its root-mean-square error in a change, were: density 1% low and 5% (45 cases); Young's modulus 18% low and 21% (29 cases); index 1% high and 3% (34 cases); dielectric constant κ 3% low and 37% (76 cases); Tauc gap 13% low and 23% (31 cases, and 1 with no value). Over amorphous materials of all sorts, they were 1% high and 2% for 50 bond lengths, and 1% high and 13% for 53 coordination numbers. No formation energy or thermal conductivity was compared.", "properties": {"density": {"bar": "met", "least_change_taken_as_resolved": "12%"}, "Young's modulus": {"bar": "missed, with an error in a change of 21% (23% among films), against a bar of 11% and 64% for predicting no change", "least_change_taken_as_resolved": "26%"}, "refractive index": {"bar": "missed, with an error in a change of 4.1% among films, against a bar of 3.5% and 19% for predicting no change", "least_change_taken_as_resolved": "7%"}, "dielectric constant κ": {"bar": "missed, with an error in a change of 37% (45% among films), against a bar of 15% and 90% for predicting no change", "least_change_taken_as_resolved": "57%"}, "mean bond length": {"bar": "missed, with an error in a change of 2.7% among films, against a bar of 2% and 22% for predicting no change", "least_change_taken_as_resolved": "4%"}, "mean coordination number": {"bar": "missed, with an error in a change of 13% (15% among films), against a bar of 10% and 69% for predicting no change", "least_change_taken_as_resolved": "17%"}}}, "atoms_in_the_cell": {"Al": 16, "O": 63, "Sn": 14, "Zn": 11}, "density_g_per_cm3": 5.209, "youngs_modulus_gpa": 133.676, "mean_coordination": 4.976, "mean_bond_length_angstrom": 1.965, "formation_energy_ev_per_atom": -2.285, "static_dielectric_constant": 12.389, "refractive_index": 1.895, "bulk_modulus_gpa": 97.145, "shear_modulus_gpa": 52.601, "electronic_dielectric_constant": 3.486, "hse06_gap_between_levels_at_gamma_ev": 3.316, "failures": [], "structure_from_the_learned_potential": {"cubic_cell_side_angstrom": 10.684, "positions_angstrom": {"Al": [[9.234, 7.25, 5.723], [0.774, 10.335, 8.502], [1.636, 10.261, 3.306], [5.263, 6.085, 3.557], [6.388, 0.515, 5.873], [7.155, 8.439, 4.797], [8.566, 8.538, 7.771], [3.371, 1.48, 4.57], [6.832, 5.265, 6.178], [2.664, 4.112, 4.339], [2.697, 9.278, 6.178], [1.223, 1.329, 0.451], [6.413, 10.14, 8.995], [3.678, 8.818, 8.752], [8.762, 4.261, 10.432], [9.811, 5.251, 7.994]], "O": [[5.83, 10.04, 2.025], [10.233, 5.242, 0.92], [2.942, 7.707, 7.317], [2.002, 6.757, 0.367], [9.842, 2.202, 3.765], [5.973, 5.916, 7.564], [7.477, 3.127, 9.887], [3.562, 8.958, 1.136], [4.38, 7.372, 9.497], [2.546, 5.674, 5.139], [4.785, 10.136, 9.683], [8.172, 5.869, 9.826], [6.237, 4.754, 2.884], [9.367, 4.614, 4.135], [1.763, 1.082, 7.927], [1.272, 0.021, 1.6], [4.72, 2.499, 8.485], [6.001, 9.654, 5.225], [6.546, 0.574, 7.605], [3.791, 6.214, 2.649], [5.216, 5.531, 5.216], [9.351, 6.957, 7.431], [7.993, 1.103, 5.31], [5.115, 4.936, 10.226], [2.458, 2.803, 5.591], [2.932, 1.402, 10.637], [5.078, 1.498, 5.16], [2.873, 4.42, 0.659], [3.44, 0.368, 3.018], [6.951, 3.6, 5.366], [3.849, 3.061, 3.545], [1.413, 8.482, 2.844], [9.698, 9.559, 8.625], [8.492, 3.551, 1.408], [0.377, 6.194, 9.022], [2.18, 0.136, 5.045], [10.367, 8.619, 0.697], [1.954, 9.202, 9.401], [8.1, 9.278, 3.413], [10.068, 3.943, 9.256], [5.272, 1.989, 0.727], [3.851, 9.964, 7.338], [8.416, 4.508, 6.989], [7.007, 1.747, 2.886], [0.15, 0.595, 9.943], [8.56, 7.07, 2.26], [10.528, 10.274, 3.942], [7.668, 6.62, 5.17], [8.484, 8.854, 6.023], [6.946, 8.517, 8.462], [2.215, 3.75, 8.905], [10.575, 7.205, 4.693], [6.013, 7.689, 3.522], [7.922, 8.67, 0.134], [8.907, 0.691, 1.467], [0.3, 4.589, 6.71], [0.654, 2.888, 0.899], [1.222, 4.317, 3.394], [3.429, 8.479, 4.789], [10.325, 1.924, 6.531], [7.465, 0.453, 10.039], [0.979, 9.398, 6.91], [5.946, 6.959, 0.798]], "Sn": [[1.096, 4.796, 10.344], [8.961, 3.072, 5.532], [8.737, 0.531, 3.489], [7.307, 1.933, 0.858], [4.276, 0.147, 0.983], [3.949, 6.303, 0.629], [6.268, 6.535, 9.41], [6.951, 8.372, 1.817], [9.244, 10.152, 10.555], [10.301, 3.684, 2.421], [1.284, 2.921, 7.29], [1.653, 8.703, 0.772], [5.82, 3.011, 3.853], [3.985, 3.232, 10.172]], "Zn": [[6.637, 2.289, 8.476], [4.696, 9.505, 3.72], [3.718, 0.946, 8.184], [0.236, 0.215, 5.767], [7.981, 5.53, 3.183], [0.5, 5.41, 4.937], [9.305, 6.977, 0.387], [3.998, 6.402, 6.417], [1.19, 7.534, 8.06], [10.067, 8.265, 3.091], [2.456, 7.15, 3.782]]}}, "structure_relaxed_by_dft": {"cubic_cell_side_angstrom": 10.679, "positions_angstrom": {"Al": [[9.229, 7.238, 5.715], [0.777, 10.333, 8.506], [1.64, 10.246, 3.309], [5.257, 6.079, 3.552], [6.38, 0.513, 5.874], [7.15, 8.432, 4.792], [8.563, 8.544, 7.758], [3.371, 1.473, 4.571], [6.821, 5.263, 6.169], [2.666, 4.106, 4.349], [2.7, 9.266, 6.175], [1.224, 1.328, 0.456], [6.4, 10.152, 8.985], [3.675, 8.817, 8.743], [8.761, 4.261, 10.433], [9.785, 5.249, 8.004]], "O": [[5.839, 10.042, 2.008], [10.227, 5.238, 0.923], [2.939, 7.704, 7.322], [2.006, 6.754, 0.369], [9.841, 2.194, 3.763], [5.948, 5.927, 7.551], [7.487, 3.122, 9.888], [3.571, 8.947, 1.134], [4.381, 7.378, 9.498], [2.547, 5.664, 5.156], [4.774, 10.14, 9.677], [8.176, 5.861, 9.799], [6.221, 4.746, 2.865], [9.353, 4.609, 4.135], [1.756, 1.084, 7.934], [1.287, 0.02, 1.605], [4.72, 2.511, 8.479], [5.999, 9.645, 5.228], [6.546, 0.593, 7.604], [3.785, 6.209, 2.646], [5.212, 5.507, 5.202], [9.344, 6.954, 7.427], [7.981, 1.107, 5.306], [5.118, 4.933, 10.21], [2.451, 2.794, 5.595], [2.932, 1.407, 10.63], [5.076, 1.498, 5.161], [2.878, 4.423, 0.659], [3.444, 0.369, 3.014], [6.95, 3.602, 5.353], [3.839, 3.052, 3.548], [1.419, 8.47, 2.842], [9.694, 9.561, 8.618], [8.488, 3.556, 1.418], [0.367, 6.198, 9.025], [2.186, 0.127, 5.042], [10.364, 8.624, 0.702], [1.955, 9.203, 9.402], [8.09, 9.271, 3.404], [10.068, 3.937, 9.257], [5.268, 2.002, 0.741], [3.854, 9.961, 7.329], [8.386, 4.497, 7.006], [7.004, 1.745, 2.882], [0.15, 0.591, 9.948], [8.559, 7.062, 2.248], [10.53, 10.266, 3.941], [7.658, 6.617, 5.174], [8.489, 8.848, 6.006], [6.942, 8.531, 8.45], [2.214, 3.759, 8.898], [10.573, 7.201, 4.685], [6.011, 7.68, 3.517], [7.929, 8.649, 0.124], [8.911, 0.693, 1.469], [0.274, 4.585, 6.711], [0.658, 2.886, 0.91], [1.223, 4.315, 3.401], [3.432, 8.468, 4.789], [10.315, 1.923, 6.532], [7.449, 0.441, 10.055], [0.984, 9.392, 6.916], [5.951, 6.948, 0.799]], "Sn": [[1.1, 4.803, 10.342], [8.953, 3.069, 5.536], [8.736, 0.524, 3.491], [7.303, 1.93, 0.858], [4.274, 0.152, 0.985], [3.955, 6.305, 0.628], [6.264, 6.531, 9.405], [6.951, 8.367, 1.809], [9.234, 10.15, 10.551], [10.298, 3.679, 2.429], [1.274, 2.923, 7.294], [1.657, 8.696, 0.774], [5.812, 3.009, 3.847], [3.988, 3.232, 10.173]], "Zn": [[6.642, 2.335, 8.444], [4.698, 9.489, 3.713], [3.718, 0.953, 8.174], [0.238, 0.214, 5.765], [7.981, 5.497, 3.127], [0.497, 5.406, 4.942], [9.309, 6.98, 0.374], [4.007, 6.391, 6.432], [1.171, 7.542, 8.046], [10.065, 8.256, 3.075], [2.449, 7.133, 3.794]]}}, "run_times": ["melt and quench on the learned potential PET-MAD-S 1.6 (with VASP's single points, to correct its pressure), 6 runs (97 to 104 atoms): 2,392 to 3,412 s each on 16 vCPUs (AMD EPYC, Intel Xeon).", "r²SCAN+rVV10 relaxation in VASP, 6 runs (97 to 104 atoms): 571 to 1,361 s each on 16 vCPUs (AMD EPYC, Intel Xeon).", "r²SCAN response to a field in VASP, 4 runs (97 to 104 atoms): 1,137 to 2,482 s each on 16 vCPUs (AMD EPYC, Intel Xeon).", "r²SCAN+rVV10 force constants in VASP, 4 runs (97 to 104 atoms): 1,113 to 2,308 s each on 16 vCPUs (AMD EPYC, Intel Xeon).", "r²SCAN+rVV10 elastic constants in VASP, 6 runs (97 to 104 atoms): 1,361 to 3,163 s each on 16 vCPUs (AMD EPYC, Intel Xeon).", "HSE06 levels in VASP, 4 runs (97 to 104 atoms): 241 to 316 s each on 16 vCPUs (AMD EPYC, Intel Xeon).", "r²SCAN optical spectrum in VASP, 4 runs (97 to 104 atoms): 1,231 to 1,602 s each on 16 vCPUs (AMD EPYC, Intel Xeon)."]}